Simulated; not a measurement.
{"formula": "BiSnS2Cl", "space_group": "C2/m", "property": "refractive index and optical absorption", "method": {"name": "r²SCAN+rVV10 by independent particles, moved to HSE06's gap, without excitons, local fields, phonons or spin–orbit coupling", "program": "dft", "known_error": "In our tests on 54 crystals with direct gaps over 1.2 eV, it missed the refractive index measured below the gap by 3% on average, while Abbe numbers were about a quarter too high, and absorption near the edge was often only half the measured."}, "notes": ["If p, d or f levels of Bi form a band edge, spin–orbit coupling mixes them, which can shrink the spread between polarisations.", "The onsets share the error of HSE06's gap. In our tests on 56 compounds of Tl, Pb or Bi, HSE06 without spin–orbit coupling missed the measured gap by 0.5 eV on average, and was usually too wide.", "Coordinates of k are in the reciprocal axes of the conventional cell.", "The remaining notes are on the crystal's structure and ground state.", "The ground state's two gaps alone don't show whether spin–orbit coupling has inverted the bands.", "Without spin–orbit coupling, the gap in r²SCAN+rVV10 of a compound of Pb, Bi or Po can be far wider than the real one, as it is in PbTe and Bi₂Te₃.", "With spin–orbit coupling a gap in r²SCAN+rVV10 is usually too narrow, unless the bands are inverted, so it needn't be nearer the real one than the gap without."], "caution": "Some of these results are doubtful; see the notes after them.", "values": {"refractive_index_at_long_wavelengths": 3.26, "electronic_permittivity": 10.6, "refractive_index_at_589_nm": 3.84, "refractive_index_at_589_nm_by_polarisation": {"at 32° from c": 3.39, "along b": 3.79, "at 30° from a": 4.34}, "birefringence_at_long_wavelengths": 0.566, "birefringence_at_589_nm": 0.95, "abbe_number": null, "onset_of_direct_absorption_at_1_per_μm_eV": 1.4, "onset_above_band_gap_eV": 0.26, "onset_of_direct_absorption_at_10_per_μm_eV": 1.87, "direct_absorption_at_589_nm_per_μm": 22, "efficiency_of_an_ideal_solar_cell_0.5_μm_thick_by_direct_absorption_percent": 24.8}, "structure": {"cell": {"a": 13.315, "b": 4.006, "c": 9.966, "beta": 92.55}, "sites": [["Bi", "4i", 0.2712, 0, 0.3085], ["Sn", "2a", 0, 0, 0], ["Sn", "2c", 0, 0, 0.5], ["S", "4i", 0.1009, 0, 0.7541], ["S", "4i", 0.3539, 0, 0.5559], ["Cl", "4i", 0.3616, 0, 0.9092]], "relaxed_in": "r²SCAN+rVV10", "starting_structure": "a calculated one, made by putting other elements into a structure from the Materials Project or the Crystallography Open Database and relaxing it with the learned potential PET-OMat"}, "ground_state": {"method": "r²SCAN+rVV10", "program": "dft", "energy_above_hull_meV_per_atom": 58, "magnetic_order": "none"}, "notes_on_the_results": {"notes": ["Every transition is moved up by 0.31 eV, which makes the least direct gap 1.33 eV, as in HSE06. The band gap in HSE06 is 1.14 eV, and without phonons nothing is absorbed between the two.", "The transition across r²SCAN+rVV10's least direct gap, at the zone-boundary point k = (1, 0, 0), is allowed: its Kane energy 2|p|²/m is 1.48 eV, as a mean over polarisations.", "Some polarisation reaches 1 per μm at 1.34 eV, and at 1.63 eV all of them do, a spread of 0.29 eV. The first polarisation lies along a and the last at 18° from c, 76° apart.", "Up to 8 eV, the mean ε₂, smoothed by 0.1 eV, has peaks of 13 at 3.8 eV and 14 at 4.5 eV.", "Light of 589 nm lies above the direct gap, so the index there is the real part of a complex one, which we haven't tested and which can change fast with the wavelength. The mean index doesn't rise from 656 nm to 486, where it is 4.27 and 3.50, so it has no Abbe number.", "Sunlight (AM1.5G) offers 42.8 mA/cm² above the band gap of 1.14 eV, of which a film 500 nm thick on a mirror, with no reflection at its front, absorbs 32.0 by direct transitions. With only the radiative loss of a perfect absorber with that gap, a film's efficiency would be 24.8%.", "Spin–orbit coupling, which is left out, narrows the least direct gap by 0.44 eV, and may move the onsets by as much. A solar cell's efficiency could be far from this one."]}, "run_times": {"this_property": ["HSE06 single point with band energies (10 atoms, 60 k-points, bands at 7 k-points): 44 s on 16 vCPUs (Intel Xeon).", "r²SCAN+rVV10 single point with independent-particle optics (10 atoms, 144 k-points, 97 bands, k·p interpolation between the k-points): 70 s on 4 vCPUs (Intel Xeon).", "r²SCAN+rVV10 single point with independent-particle optics (10 atoms, 144 k-points, 1 k-point for the optics, 16 empty bands): 15 s on 16 vCPUs (Intel Xeon).", "Together these used 20 vCPU-minutes."]}}